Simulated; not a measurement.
{"formula": "LiTl2VBr6", "space_group": "P-1", "property": "magnetic ground state among collinear orders", "method": {"name": "r²SCAN+U+rVV10 (U = 1 eV on V)", "program": "dft", "known_error": "On oxides and halides with a U in our tests, it told rightly whether a magnet has a net moment or is an antiferromagnet in 158 of 184, missed measured ordered moments by 0.3 μB on average, and gave an order to 10 of 11 that really have none. Its competing phases and elements may have used any of our builds. Put on one zero, their energies agreed within 0.13 meV per atom in nine of ten, but about one magnetic run in fifty ended in another state."}, "notes": ["The moments are spins alone, and a site's is that within a sphere whose radius is about 0.4 of its atom's shortest bond.", "The values with spin–orbit coupling rest on a further run, with no atom moved and the spins started along c. All the others leave it out.", "In our tests on five chlorides and bromides, the gap in r²SCAN with a U was up to 1.5 eV too narrow.", "With a U, an order of the d orbitals can distort a crystal far more than it really does."], "caution": "Some of these results are doubtful; see the notes after them.", "structure": {"cell": {"a": 6.413, "b": 7.127, "c": 7.165, "alpha": 60.97, "beta": 82.07, "gamma": 81.57}, "sites": [["Li", "1a", 0, 0, 0], ["Tl", "2i", 0.2746, 0.6754, 0.6585], ["V", "1d", 0.5, 0, 0], ["Br", "2i", 0.2064, 0.1666, 0.1665], ["Br", "2i", 0.2924, 0.1611, 0.667], ["Br", "2i", 0.3003, 0.6671, 0.1539]], "relaxed_in": "r²SCAN+U+rVV10 (U = 1 eV on V)", "starting_structure": "a calculated one, made by putting other elements into a structure from the Materials Project or the Crystallography Open Database and relaxing it with the learned potential PET-OMat"}, "values": {"magnetic_order": "antiferromagnetic", "kind_of_order_is_decided_in_this_method": true, "net_moment_μB_per_formula_unit": 0.0, "site_moments_μB": {"V": [1.84, -1.84]}, "with_spin_orbit": {"sizes_of_spin_moments_μB": {"V": 1.84}}, "without_it_on_the_same_k_points": {"sizes_of_spin_moments_μB": {"V": 1.84}}, "list_of_orders": [{"order": "the ground state's order (spins opposed in all of the V–V pairs at 6.41 Å, none at 7.13 Å and all at 7.17 Å)", "energy_meV_per_magnetic_atom": -1.5}, {"order": "spins opposed in all of the V–V pairs at 6.41 Å, all at 7.13 Å and none at 7.17 Å", "energy_meV_per_magnetic_atom": -1.3}, {"order": "spins opposed in all of the V–V pairs at 6.41 Å, all at 7.13 Å and all at 7.17 Å", "energy_meV_per_magnetic_atom": -0.9}, {"order": "spins opposed in all of the V–V pairs at 6.41 Å, none at 7.13 Å and none at 7.17 Å", "energy_meV_per_magnetic_atom": -0.9}, {"order": "parallel spins", "energy_meV_per_magnetic_atom": 0}]}, "ground_state": {"method": "r²SCAN+U+rVV10", "program": "dft", "energy_above_hull_meV_per_atom": 0}, "notes_on_the_results": {"notes": ["By their coarse meshes of k-points, the list's energies can be several meV off.", "The crystal's relaxation began in space group P-3m1 with 10 atoms in the primitive cell, and didn't keep that symmetry.", "Spins are opposed in all of the V–V pairs at 6.41 Å and in none at 7.13 Å. The spins form alternating (101) layers, 4.6 Å apart. With its spins parallel, the net moment is 2.00 μB per formula unit, which counts the spin outside the spheres too.", "This is the lowest state found from 13 collinear starts. The list's distances and energies, per V, are from rougher runs with fewer k-points, on the structure relaxed from parallel spins. With the full k-points, and relaxed only where that promised a gain, this state lies 1.5 meV per V below parallel spins. Relaxing this order promised next to no gain, so its structure is the one to which the parallel start relaxed. The list leaves out further states, from −0.5 up.", "The electrons with a U may settle in several states, and this is the lowest that a search found in this cell. The orbitals with a U have less symmetry than the starting structure, and the atoms were free to follow. A run that starts from free atoms' orbitals, with high parallel spins, ends instead in a metal. That lies 35 meV per atom above the lowest state that a search of the orbitals finds, with both on a starting guess that a learned potential had relaxed and DFT hadn't."]}}